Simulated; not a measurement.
{"subject": "Diffusion of one C adatom on Rh(110)", "series": ["Adatoms on Rh(110), in which the adatom changes", "C adatoms on metals' fcc (110) faces, in which the substrate's metal changes"], "substrate": "The cell has Rh₈₄ and one adatom, in 10.69 × 11.34 Å at 90°, and is 23.5 Å high. It was cut from the fcc crystal (a = 3.780 Å in PBEsol), with close-packed rows along x, and its lowest 36 atoms are held. The clean slab was relaxed in each semilocal method, also from one random shake, which found nothing lower by over 0.02 eV. No other reconstruction was tried, whatever the real face does.", "method": {"PBEsol": "Plane-wave PAW in the DFT code, with a cutoff of 420 eV (the middle of a smooth one), 3 × 3 k-points centred on Γ, Gaussian smearing of 0.15 eV extrapolated to zero, and a dipole correction. Sites and saddles were run without spin, unless a test of each found a lower magnetic state. Each site and saddle is converged to 0.03 eV/Å on DFT's own forces, and each saddle's DFT curvature along its path is negative or nearly zero, unless a doubt says otherwise. Forces had an SCF tolerance of 1e-6 eV an atom, which is looser than the default. Each energy had the default, and the program's search for lower electronic states. In a magnetic slab that search keeps the order of the slab's moments.", "r²SCAN+rVV10": "Converged in the same way at its own lattice constant (+0.2%), with a cutoff of 450 eV. Its points began at PBEsol's, and it had no search of its own for other sites or paths.", "RPBE": "Converged in the same way at its own lattice constant (+1.9%), with a cutoff of 420 eV. PBEsol's points didn't give its barriers, so it had a search of its own, from those paths.", "search": "The learned potential PET-MAD-S v1.6.0 and then PET-OMAD-S v1.0.0, corrected to this case's 15 PBEsol points, proposed the structures. From 7 unlike places it found 3 sites and traced 5 paths between sites. Exchange with the surface's atoms isn't covered. Every energy here is DFT's, but which sites a saddle joins, and the stability of each point in other directions, rest on that corrected potential.", "left_out": "The energies have no zero-point or thermal part, and no spin–orbit coupling. The cell is neutral, and the surface has no defects but those named."}, "known_errors": ["Against 87 measured barriers on flat faces, mostly of metals, r²SCAN+rVV10's median error is 26% (0.08 eV), more often too high than too low, which misses our mark of 20%. Between cases that share an adatom or a substrate and differ by over 0.1 eV, it has the right order in 169 of 186 pairs, with a mean error of 47% of the mean difference. The measurements have errors too, and those of different laboratories sometimes differ severalfold. On the 67 that all three have, the median errors are 25% in r²SCAN+rVV10, 26% in PBEsol and 19% in RPBE.", "Against 26 measured adsorption energies of metal atoms, nearly all on metals, r²SCAN+rVV10's median error is 26% (0.53 eV; always guessing the measured median gives 15%), and it binds too strongly in 21. That misses our mark of 10%.", "A harder search from other starts, begun on another potential, was made for 24 random cases of this sort. It changed none of 31 barriers by over 0.03 eV, and 2 more had a value in only one of the searches. Rearranged structures are only met by chance, and it met one over 0.1 eV below the usual search's lowest in 1 of those cases. In one its lowest site was 1.6 eV (20%) higher.", "In 15 random cases on flat metals, two more layers with a finer k-mesh and more vacuum changed barriers by a mean of 0.01 eV (2% of their mean size) and at most 0.03 eV, and adsorption energies by a mean of 0.04 eV (1% or less of their mean size) and at most 0.14 eV. In 1 case the larger cell gave no barrier. In one more the two cells' lowest sites were unlike structures, 2.8 eV apart.", "In 11 random cases on flat metals, a wider cell changed barriers by a mean of 0.01 eV (3% of their mean size) and at most 0.07 eV, and adsorption energies by a mean of 0.04 eV (1% of their mean size) and at most 0.11 eV. In one more the two cells' lowest sites were unlike structures, 1.1 eV apart."], "meanings": "An adsorption energy is from the clean slab and the free atom, and is negative where the atom binds. A barrier for hopping is the highest saddle on the lowest route that was found from the adatom's lowest site to a copy of it, less that site's energy. A structure counts as rearranged, and not as a site, if an atom of the slab has left its place, or if the adatom lies over 2 Å below where it would touch the slab from above (by covalent radii).", "doubts": ["Some of these results are doubtful; see the notes after them."], "energies_eV": {"barrier for hopping, in the easiest direction": {"PBEsol": 0.84, "r²SCAN+rVV10": 0.827, "RPBE": 0.855}, "barrier for hopping, in any other direction": {"PBEsol": 0.985, "r²SCAN+rVV10": 0.879, "RPBE": 0.855}, "adsorption energy": {"PBEsol": -8.274, "r²SCAN+rVV10": -7.545, "RPBE": -7.231}}, "agreement_between_methods": ["The barrier for hopping spans 0.028 eV among these 3 methods, or 3% of their mean size.", "The adsorption energy spans 1.043 eV among these 3 methods, or 14% of their mean size.", "They agree on the sign of each energy that more than one of them gives."], "rates_per_second": {"about": "At 25, 100, 250 and 400 °C, for crossing one copy of that saddle from the site that its barrier counts from, by transition-state theory with no tunnelling or recrossing. Every method takes PBEsol's prefactors, which treat the adatom alone, on a held slab, as a quantum harmonic oscillator. The prefactors haven't been checked against measurements, and an error of 0.1 eV in a barrier changes a rate 49-fold at 25 °C and 5.6-fold at 400 °C.", "hopping, in the easiest direction": {"prefactor": "2.7e13, 2.4e13, 2.1e13, 2.1e13 (from vibrations of 11.8, 14.0 and 20.0 THz at the site, and 9.6 and 17.9 THz across the saddle)", "PBEsol": "1.7e-1, 1.1e2, 1.7e5, 1.1e7", "r²SCAN+rVV10": "2.8e-1, 1.6e2, 2.3e5, 1.3e7", "RPBE": "9.4e-2, 6.7e1, 1.2e5, 8.2e6", "fastest_over_slowest": "3, 2.4, 1.9, 1.6"}, "hopping, in any other direction": {"prefactor": "1.0e13, 1.0e13, 9.8e12, 9.7e12 (from vibrations of 11.8, 14.0 and 20.0 THz at the site, and 18.3 and 18.8 THz across the saddle)", "PBEsol": "2.3e-4, 5.0e-1, 3.2e3, 4.1e5", "r²SCAN+rVV10": "1.4e-2, 1.3e1, 3.3e4, 2.6e6", "RPBE": "3.6e-2, 2.8e1, 5.7e4, 3.9e6", "fastest_over_slowest": "1.6e2, 57, 18, 9.4"}}, "routes_in_PBEsol": {"barrier for hopping, in the easiest direction": "The route runs along the close-packed rows. On the corrected potential the route has 2 moves, of 1.6 and 1.6 Å, and advances by (-2.7, 0.0) Å.", "barrier for hopping, in any other direction": "The route runs across the close-packed rows. On the corrected potential the route has 4 moves, of 1.6, 1.3, 1.3 and 1.6 Å, and advances by (0.0, -3.8) Å."}, "sites_and_saddles_in_PBEsol": {"lowest site": {"place": "a long bridge, in the trough", "nearest_neighbours_A": "2 Rh at 1.92, 2 Rh at 1.99", "height_over_the_clean_slab's_outermost_atom_A": 0.19, "most_displaced_atom_of_the_slab": "Rh, by 0.10 Å", "adatom's_Bader_charge_e": -0.43, "adatom's_Hirshfeld_moment_muB": 0.0, "change_in_the_work_function_eV": 0.05, "atoms_around_the_adatom_A": "C 0.00 0.00 0.00; Rh 0.00 1.91 -0.09; Rh 0.00 -1.91 -0.09; Rh 1.40 0.00 -1.41; Rh -1.40 0.00 -1.41; Rh 2.73 -1.94 -0.18; Rh 2.73 1.94 -0.18; Rh -2.73 -1.94 -0.18; Rh -2.73 1.94 -0.18; Rh 0.00 1.91 -2.77; Rh 0.00 -1.91 -2.77"}, "saddle of the hop in the easiest direction": {"energy_over_the_lowest_site_eV": 0.84, "place": "0.3 Å from a hollow of the trough", "nearest_neighbours_A": "1 Rh at 1.92, 1 Rh at 1.97, 1 Rh at 2.03", "height_over_the_clean_slab's_outermost_atom_A": 0.57, "most_displaced_atom_of_the_slab": "Rh, by 0.18 Å", "adatom's_Bader_charge_e": -0.49, "adatom's_Hirshfeld_moment_muB": 0.0, "change_in_the_work_function_eV": 0.11, "adatom's_rough_share_of_the_motion_along_the_path": 0.6, "atoms_around_the_adatom_A": "C 0.00 0.00 0.00; Rh -0.09 -0.36 -1.88; Rh 1.26 1.43 -0.48; Rh -1.39 1.41 -0.47; Rh 1.23 -2.11 -0.51; Rh -1.43 -2.16 -0.54; Rh 2.65 -0.34 -1.81; Rh -2.80 -0.34 -1.81; Rh 1.27 1.57 -3.15; Rh -1.42 1.56 -3.14; Rh -0.07 3.42 -1.74; Rh 1.26 -2.21 -3.14; Rh -1.42 -2.22 -3.15"}, "saddle of the hop in another direction": {"energy_over_the_lowest_site_eV": 0.985, "place": "0.6 Å from a short bridge, on a row", "nearest_neighbours_A": "2 Rh at 1.80", "height_over_the_clean_slab's_outermost_atom_A": 1.0, "most_displaced_atom_of_the_slab": "Rh, by 0.13 Å", "adatom's_Bader_charge_e": -0.33, "adatom's_Hirshfeld_moment_muB": 0.0, "change_in_the_work_function_eV": 0.17, "adatom's_rough_share_of_the_motion_along_the_path": 0.89, "atoms_around_the_adatom_A": "C 0.00 0.00 0.00; Rh 1.43 0.59 -0.92; Rh -1.43 0.59 -0.92; Rh 0.00 -1.29 -2.15; Rh 0.00 2.52 -2.23; Rh 1.35 -3.20 -0.99; Rh -1.35 -3.20 -0.99; Rh 2.70 -1.30 -2.21; Rh -2.70 -1.30 -2.21; Rh 1.34 0.61 -3.55; Rh -1.34 0.61 -3.56"}, "other site 1": {"energy_over_the_lowest_site_eV": 0.804, "place": "0.7 Å from a hollow of the trough", "nearest_neighbours_A": "2 Rh at 1.88, 1 Rh at 1.96", "height_over_the_clean_slab's_outermost_atom_A": 0.62, "most_displaced_atom_of_the_slab": "Rh, by 0.12 Å", "adatom's_Bader_charge_e": -0.41, "adatom's_Hirshfeld_moment_muB": 0.0, "change_in_the_work_function_eV": 0.1, "atoms_around_the_adatom_A": "C 0.00 0.00 0.00; Rh -1.40 1.13 -0.53; Rh 1.40 1.13 -0.53; Rh 0.00 -0.78 -1.80; Rh -1.36 -2.66 -0.60; Rh 1.36 -2.66 -0.60; Rh -2.71 -0.76 -1.83; Rh 2.71 -0.76 -1.83; Rh 0.00 3.05 -1.85; Rh 1.34 1.16 -3.19; Rh -1.34 1.16 -3.19"}}, "in_the_other_searches": {"RPBE": {"lowest site": {"place": "a long bridge, in the trough", "nearest_neighbours_A": "2 Rh at 1.93, 2 Rh at 2.01", "size_of_the_adatom's_moment_muB": 0.0}, "saddle of the easiest hop": {"place": "0.4 Å from a hollow of the trough", "nearest_neighbours_A": "2 Rh at 1.94, 1 Rh at 2.10", "size_of_the_adatom's_moment_muB": 0.0}}}, "clean_surface": {"work_function_eV": {"PBEsol": 4.78, "r²SCAN+rVV10": 4.71, "RPBE": 4.5}, "top_layer's_d_band_centre_from_the_Fermi_level_eV": {"PBEsol": {"Rh": -1.75}}, "largest_Hirshfeld_moment_of_an_atom_muB": {"PBEsol": 0.0, "r²SCAN+rVV10": 0.97, "RPBE": 0.0}}, "free_atom": {"moment_muB": {"PBEsol": 2.0, "r²SCAN+rVV10": 2.0, "RPBE": 2.0}}, "notes_on_the_results": {"doubts": ["The clean slab is magnetic in r²SCAN+rVV10 (up to 0.97 μB on an atom), but not in PBEsol and RPBE. That magnetism may be an error of the functional, which its values then carry."]}, "run_times": ["r²SCAN+rVV10 relaxation of a bulk metal in the DFT code (1 atoms): 9 s on 8 vCPUs (AMD EPYC).", "r²SCAN+rVV10 relaxation of a clean slab (84 atoms): 2,043 s on 16 vCPUs (AMD EPYC).", "PBEsol relaxation of a bulk metal in the DFT code (1 atoms): 8 s on 8 vCPUs (AMD EPYC).", "PBEsol relaxation of a clean slab, 2 runs (84 atoms): 88 to 456 s each on 16 vCPUs (AMD EPYC).", "search for sites and paths on the learned potential PET-MAD-S v1.6.0 (85 atoms): 313 s on 8 vCPUs (AMD EPYC).", "PBEsol single points that steer the search in the DFT code, 2 runs (85 atoms): 10 to 17 s each on one H100.", "search for sites and paths on the learned potential PET-OMAD-S v1.0.0, corrected to the DFT points so far, 5 runs (85 atoms): 93 to 193 s each on 8 vCPUs (AMD EPYC, Intel Xeon).", "PBEsol points that settle a minimum, and its search for lower states, in the DFT code, 2 runs (85 atoms): 31 to 37 s each on one H100.", "PBEsol points that settle a saddle, and its search for lower states, in the DFT code, 2 runs (85 atoms): 38 to 43 s each on one H100.", "PBEsol single point of a clean slab, with the search for lower states, in the DFT code (84 atoms): 378 s on 16 vCPUs (AMD EPYC).", "PBEsol states of a free atom in the DFT code (1 atoms): 39 s on 8 vCPUs (AMD EPYC).", "PBEsol single points for the adatom's vibrations in the DFT code, 3 runs (85 atoms): 20 to 24 s each on one H100.", "r²SCAN+rVV10 single point of a clean slab, with the search for lower states, in the DFT code (84 atoms): 506 s on 16 vCPUs (AMD EPYC).", "r²SCAN+rVV10 states of a free atom in the DFT code (1 atoms): 32 s on 8 vCPUs (AMD EPYC).", "r²SCAN+rVV10 points that settle a minimum, and its search for lower states, in the DFT code (85 atoms): 51 s on one H100.", "r²SCAN+rVV10 points that settle a saddle, and its search for lower states, in the DFT code, 2 runs (85 atoms): 46 to 73 s each on one H100.", "RPBE relaxation of a bulk metal in the DFT code (1 atoms): 8 s on 8 vCPUs (AMD EPYC).", "RPBE relaxation of a clean slab, 2 runs (84 atoms): 84 to 387 s each on 16 vCPUs (AMD EPYC).", "RPBE single point of a clean slab, with the search for lower states, in the DFT code (84 atoms): 395 s on 16 vCPUs (AMD EPYC).", "RPBE states of a free atom in the DFT code (1 atoms): 84 s on 8 vCPUs (AMD EPYC 9755).", "RPBE points that settle a minimum, and its search for lower states, in the DFT code, 2 runs (85 atoms): 36 to 57 s each on one H100.", "RPBE points that settle a saddle, and its search for lower states, in the DFT code, 2 runs (85 atoms): 52 to 59 s each on one H100.", "RPBE single points that steer the search in the DFT code (85 atoms): 15 s on one H100."]}